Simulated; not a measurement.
{"formula": "Zr2BiS", "space_group": "R3m", "property": "relaxed structure and formation energy", "method": {"name": "r²SCAN", "program": "our DFT code", "known_error": "On compounds other than oxides and halides in our tests, it missed measured formation enthalpies by 0.06 eV per atom and volumes by 1.6% on average. Its competing phases and elements may have used any of our builds. Put on one zero, their energies agreed within 0.13 meV per atom in nine of ten, but about one magnetic run in fifty ended in another state."}, "notes": ["A learned potential took the relaxation's first steps, and DFT finished it. No distortion of lower symmetry was looked for, except any that an order of spins or orbitals brings, so the crystal may be unstable against one.", "The values with spin–orbit coupling rest on a further run, with no atom moved. All the others leave it out. In our tests on six compounds, our DFT code and VASP differed by 0.01 eV per atom on average in the coupling's effect on the formation energy.", "The hull is built from a list of measured and predicted phases of these elements, in the same method. Most of those were relaxed by a learned potential and then loosely by DFT, which in a few left the potential's cell as it was.", "In our tests the cohesive energies of 22 transition metals missed by 0.4 eV per atom on average, and a compound carries its elements' errors in proportion.", "Without spin–orbit coupling, which lowers free atoms of Tl, Pb, Bi and Po, the cohesive energy is too high.", "The states at the Fermi level are averaged over about 0.1 eV.", "A label such as Zr1 counts that element's sites, in the structure's order.", "Our list of phases has no other structure of this formula, so none was compared."], "values": {"formation_energy_eV_per_atom": -1.056, "energy_above_hull_meV_per_atom": 112, "cohesive_energy_eV_per_atom": 5.21, "band_gap_eV": 0.0, "states_at_fermi_level_per_eV_per_atom": 0.59, "unenhanced_sommerfeld_coefficient_mJ_per_K2_per_mol_of_atoms": 1.4, "density_g_per_cm3": 8.12, "volume_Å3_per_atom": 21.65, "magnetic_order": "none", "formation_energy_with_spin_orbit_eV_per_atom": -1.042, "band_gap_with_spin_orbit_eV": 0.0, "states_at_fermi_level_with_spin_orbit_per_eV_per_atom": 0.6, "dimensions_of_bonding": 3, "is_polar": true, "nearest_neighbours_Å": {"Zr–S": 2.56, "Zr–Bi": 3.04}, "neighbours": {"Zr1": "3 S at 2.56 Å, 3 Bi at 3.04 Å and 3 Zr at 3.43 Å", "Zr2": "3 S at 2.58 Å, 3 Bi at 3.07 Å and 3 Zr at 3.43 Å", "Bi": "6 Zr (3 at 3.04 and 3 at 3.07 Å)", "S": "6 Zr (3 at 2.56 and 3 at 2.58 Å) [SZr₆ octahedron, angles 84 to 97°]"}, "shortest_distances_of_other_pairs_Å": {"Bi–Bi": 3.82}, "lowest_mixture_of_other_formulas": [{"formula": "ZrBi", "space_group": "Cmcm", "share_of_atoms": 0.5, "formation_energy_eV_per_atom": -0.477, "structure_is_from": "the Materials Project"}, {"formula": "ZrS", "space_group": "P-6m2", "share_of_atoms": 0.5, "formation_energy_eV_per_atom": -1.859, "structure_is_by_analogy": true}], "energy_above_that_mixture_meV_per_atom": 112}, "structure": {"cell": {"a": 3.824, "c": 20.52}, "sites": [["Zr", "3a", 0, 0, 0], ["Zr", "3a", 0, 0, 0.2055], ["Bi", "3a", 0, 0, 0.4351], ["S", "3a", 0, 0, 0.6037]], "relaxed_in": "r²SCAN", "before_relaxation": {"source": "a calculated one from the Alexandria database", "space_group": "R3m", "cell": {"a": 3.821, "c": 20.786}, "sites": [["Zr", "3a", 0, 0, 0], ["Zr", "3a", 0, 0, 0.2058], ["Bi", "3a", 0, 0, 0.4353], ["S", "3a", 0, 0, 0.6035]]}}, "notes_on_the_results": {"notes": ["Through its 3 S, each Zr shares edges with 3 Zr, and corners with 9 Zr (Zr–S–Zr 96 to 179°). That count leaves out Bi.", "The formation energy is relative to ω-Zr (lower in r²SCAN than its usual form), rhombohedral Bi and orthorhombic S₈.", "No lower state came from starting with parallel or opposed spins."]}, "run_times": {"relaxation_and_ground_state": ["The learned potential PET-MAD, first guess at the structure, which DFT may not use (4 atoms): 11 s on 4 vCPUs (AMD EPYC).", "Our DFT code, r²SCAN single point, 10 runs: from 4 s (4 atoms, 400 k-points, light settings) to 15 s (8 atoms, 200 k-points, spin-polarised, light settings) on 4 vCPUs, summing to 1.7 min.", "Our DFT code, r²SCAN relaxation (4 atoms, 500 k-points, 5 steps): 16 s on 4 vCPUs (Intel Xeon).", "Our DFT code, r²SCAN relaxation (4 atoms, 2,916 k-points, 4 steps): 14 s on 16 vCPUs (AMD EPYC).", "Our DFT code, r²SCAN single point with band energies (4 atoms, 500 k-points, bands at 300 k-points): 11 s on 4 vCPUs (AMD EPYC).", "Our DFT code, r²SCAN single point with density of states (4 atoms, 1,728 k-points): 26 s on 4 vCPUs (Intel Xeon).", "Our DFT code, r²SCAN+SOC single point with density of states (4 atoms, 1,728 k-points): 17 s on 16 vCPUs (AMD EPYC).", "Together these used 19 vCPU-minutes."]}}